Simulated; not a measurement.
{"formula": "CrPuO6", "space_group": "C2", "property": "refractive index and optical absorption", "method": {"name": "r²SCAN+rVV10 by independent particles, moved to HSE06's gap, without excitons, local fields, phonons or spin–orbit coupling", "program": "dft", "known_error": "We have no test on magnets, and in our tests on 54 other crystals with direct gaps over 1.2 eV, it missed the refractive index measured below the gap by 3% on average."}, "notes": ["Spin–orbit coupling, which is left out, splits a partly filled f shell, and may change the gap and this spectrum markedly.", "The onsets share the error of HSE06's gap. We have no test on such magnets, and in our tests on four magnetic dioxides of actinides HSE06 missed the measured gap by 0.3 eV on average.", "Coordinates of k are in the reciprocal axes of the conventional cell.", "The remaining notes are on the crystal's structure and ground state.", "A partly filled 5f shell has several states in r²SCAN, and a calculation can end in one that is up to 0.1 eV per atom above the lowest, with another gap and another ranking of the magnetic orders.", "r²SCAN puts the filled 5f levels of plutonium too high and the empty ones too low, so the real gap may be much wider than r²SCAN's, as it was by 1.5 to 2 eV in our tests of three dioxides.", "r²SCAN+rVV10 can choose the wrong magnetic order, or give one to a crystal that really has none."], "caution": "Some of these results are doubtful; see the notes after them.", "structure": {"cell": {"a": 4.42, "b": 11.696, "c": 4.233, "beta": 95.34}, "sites": [["Cr", "2a", 0, 0, 0], ["Pu", "2a", 0, 0.7381, 0], ["O", "4c", 0.1981, 0.9094, 0.2296], ["O", "4c", 0.2265, 0.0805, 0.805], ["O", "4c", 0.2595, 0.7402, 0.714]], "relaxed_in": "r²SCAN+rVV10", "starting_structure": "a calculated one from the Alexandria database"}, "values": {"refractive_index_at_long_wavelengths": 2.19, "electronic_permittivity": 4.8, "refractive_index_at_589_nm": 2.29, "refractive_index_at_589_nm_by_polarisation": {"at 37° from c": 1.98, "at 32° from a": 2.38, "along b": 2.49}, "birefringence_at_long_wavelengths": 0.418, "birefringence_at_589_nm": 0.514, "abbe_number": 14, "onset_of_direct_absorption_at_1_per_μm_eV": 3.09, "onset_above_band_gap_eV": 0.13, "onset_of_direct_absorption_at_10_per_μm_eV": 3.13, "direct_absorption_at_589_nm_per_μm": 0, "efficiency_of_an_ideal_solar_cell_0.5_μm_thick_by_direct_absorption_percent": 3.3}, "ground_state": {"method": "r²SCAN+rVV10", "program": "dft", "energy_above_hull_meV_per_atom": 42, "magnetic_order": "ferromagnetic", "kind_of_order_is_decided_in_this_method": false}, "notes_on_the_results": {"notes": ["Every transition is moved up by 1.62 eV, which makes the least direct gap 3.09 eV, as in HSE06. The band gap in HSE06 is 2.96 eV, and without phonons nothing is absorbed between the two.", "The transition across r²SCAN+rVV10's least direct gap, at the zone-boundary point k = (0, 0, 0.5), is weak: its Kane energy 2|p|²/m is 0.02 eV, as a mean over polarisations. No transition at that point up to 3.0 eV higher has a mean Kane energy of 1 eV. But absorption is strong just above that gap, so the transition across the least direct gap doesn't describe the edge.", "Some polarisation reaches 1 per μm at 3.09 eV, and at 3.80 eV all of them do, a spread of 0.71 eV. The first polarisation lies along b and the last along c, 90° apart.", "Up to 10 eV, the mean ε₂, smoothed by 0.1 eV, has peaks of 0.99 at 3.2 eV, 3.0 at 4.0 eV, 4.9 at 5.5 eV and 5.4 at 7.8 eV.", "Sunlight (AM1.5G) offers 2.1 mA/cm² above the band gap of 2.96 eV, of which a film 500 nm thick on a mirror, with no reflection at its front, absorbs 1.4 by direct transitions. With only the radiative loss of a perfect absorber with that gap, a film's efficiency would be 3.3%. That is as uncertain as the absorption near the edge.", "The shift exceeds the gap that it corrects, so the strength of the absorption near the edge is uncertain. Where that absorption is strong, the index is uncertain too, even at long wavelengths. In a magnet one shift for all transitions is crude, and those within an ion's own shell, which colour many such crystals, are missing. Local fields would lower the index and the absorption most for light polarised perpendicular to its layers. In our tests on four layered semiconductors, that index less the one within the layers was 0.2 to 0.6 too high, so a large birefringence may be half the real one, and a small one many times too small or of the wrong sign. With Pu, spin–orbit coupling could lower the edge by anything from almost nothing to about 1.2 eV, and no value from this spectrum is corrected for that. If p, d or f levels of Pu form a band edge, spin–orbit coupling mixes them, which can brighten a weak or forbidden transition, though not one that parity forbids, and can shrink the spread between polarisations. r²SCAN+rVV10 misplaces the f levels of Pu, so the transitions from or to them are unreliable.", "The remaining notes are on the crystal's structure and ground state.", "The crystal lies 42 meV per atom above another structure of this formula, one from our own calculations in space group P-1.", "The ground state's moments on plutonium are the spins alone, without the orbital moments that spin–orbit coupling brings. The real moments on plutonium, and their order, may be quite different, or they may vanish.", "The magnetic order is undecided, since the lowest states are too close to rank with confidence."]}, "run_times": {"this_property": ["HSE06 single point with band energies, 2 runs (8 atoms, 60 k-points, bands at 5 k-points, spin-polarised): 86 s to 2.8 min each on 16 vCPUs.", "PBEsol+U single point, 3 runs (8 atoms, 24 k-points, spin-polarised): 10 to 31 s each on 4 vCPUs (Intel Xeon), summing to 57 s.", "PBEsol+U search for the lowest filling of the orbitals (8 atoms, 24 k-points, spin-polarised, light settings): 88 s on 4 vCPUs (Intel Xeon).", "r²SCAN+rVV10 single point with independent-particle optics, 2 runs (8 atoms, 480 k-points, spin-polarised): 2.3 min (1 k-point for the optics, 28 empty bands) and 4.0 min (42 empty bands, k·p interpolation between the k-points) on 16 vCPUs (Intel Xeon).", "Together these used 3.0 vCPU-hours."]}}